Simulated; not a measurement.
{"formula": "Sc4AsTe3", "space_group": "Cmmm", "property": "surface energy and work function", "of": {"face": "(0 1 0)", "terminations": ["Sc2AsTe, with Sc at 2.67 Å beneath it as cut", "Sc, with 2 Te at 0.24 Å beneath it as cut"]}, "method": {"name": "r²SCAN on a slab", "program": "dft", "known_error": "In our r²SCAN tests, work functions were 0.2 eV too low on average and up to 0.7 (37 faces of 16 crystals), and five elements' mean surface energies within 21% of measurement; compounds' are untested."}, "notes": ["The surface stress is rough: in our test on one face of a metal, it went from 0.8 to 1.9 N/m with the mesh and the thickness.", "The cut breaks 9.0 Sc–Te (2.91 to 3.14 Å) and 3.0 Sc–As (2.66 Å) bonds per nm², for the two new faces together.", "The slab's two sides differ, so its energy and stress are their means, and any pair of numbers is in the order of the terminations.", "The slab is bare and stoichiometric. A learned potential (PET-OMat) chose its cut and starting positions, from which r²SCAN relaxed it, with its middle held. A reconstruction may have been missed, and no other thickness was tried.", "The values leave out spin–orbit coupling."], "structure": {"cell": {"a": 8.269, "b": 11.612, "c": 4.052}, "sites": [["Sc", "4g", 0.2818, 0, 0], ["Sc", "4j", 0, 0.2705, 0.5], ["As", "2c", 0.5, 0, 0.5], ["Te", "2d", 0, 0, 0.5], ["Te", "4e", 0.25, 0.25, 0]], "relaxed_in": "r²SCAN", "starting_structure": "a calculated one from the Alexandria database", "slab": {"atoms": 24, "thickness_A": 17.4, "surface_cell": {"a": 4.05, "b": 8.27, "gamma": 90.0}}}, "values": {"mean_surface_energy_J_per_m2": 0.47, "work_function_eV": [3.37, 3.25], "mean_tensile_surface_stress_averaged_over_directions_N_per_m": 1.7, "outer_atoms_move_out_from_slab_middle_A": [{"Sc": -0.16, "As": 0.11, "Te": 0.09}, {"Sc": -0.54}]}, "ground_state": {"method": "r²SCAN", "program": "dft", "energy_above_hull_meV_per_atom": 49, "magnetic_order": "none"}, "run_times": {"this_property": ["The learned potential PET-OMat, first guess at the structure, which DFT may not use (8 atoms): 9 s on 4 vCPUs (Intel Xeon).", "The learned potential PET-OMat, screening and relaxations of candidate slabs, 3 runs (at most 112 atoms): from 39 s (1 face) to 3.4 min (13 faces) on 16 vCPUs (AMD EPYC), summing to 5.0 min.", "r²SCAN relaxation in a fixed cell, 3 runs (cell with vacuum): from 31 s (24 atoms, 45 k-points, 4 steps) to 67 s (32 atoms, 30 k-points, 5 steps) on 16 vCPUs, summing to 2.2 min.", "r²SCAN single point, 6 runs: from 19 s (8 atoms, 1,127 k-points) to 73 s (32 atoms, 56 k-points, cell with vacuum) on 16 vCPUs, summing to 4.0 min.", "Together these used 3.0 vCPU-hours.", "These runs were for 3 cuts of its faces together."]}}